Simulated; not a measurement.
{"material": "amorphous SiO₂/largely crystalline HfO₂ with an oxide layer of 50% Ba and 50% Tl", "family": "dipole layers between amorphous silica and largely crystalline hafnia", "design": {"dopant": "Tl", "codopant": "Ba", "share": 50}, "added_cations_1e14_per_cm2": {"Ba": 3.63, "Tl": 3.63}, "method": "Learned potentials made this structure. NEP89 quenched the two films, and PET-MAD relaxed them, and then, with every mass set to 25 u, melted the middle of the stack at 5000 K, held it at 3200 K for 4.5 ps, cooled it to 1400 K in 9 ps and then to 100 K, and relaxed it. r²SCAN at 500 eV (PAW, Γ point, dipole correction) then relaxed it for up to 12 steps, towards 0.12 eV/Å. Atoms tagged 0 stayed where the potentials put them, and those tagged 2 moved as one body. The undoped stacks' and crystalline oxides' values were calculated beforehand in the DFT code, with the same PAW files. A threshold shift is the vacuum step of a blank, which is the same stack with a layer of HfO₂, less this stack's.", "check_against_measurements": "This method missed its check: for six elements, differences between mean shifts were 0.32 V off, where 0.25 was allowed and predicting no change gives 0.44. That supports a large change's direction, and not its size. The other quantities are unchecked. No measured shift was compared for Ba. No measured shift was compared for Tl.", "limits": "There is no silicon channel, gate metal or fixed charge, and the layer was put at the interface by hand. The potentials have no explicit long-range electrostatics. PET-MAD's energies favour large dipoles more than r²SCAN's do, so it probably exaggerates differences between layers. The slab's free faces can set its gap. The melt's height is fixed by an assumed volume for each oxide, which the added thickness mostly repeats.", "note": "This is one small glass. Its step scatters from glass to glass by 0.6 to 1.2 V, depending on the layer, so only the mean of many is a prediction. A state's shares are as the DFT code divides it among the atoms, and another division would give other shares.", "zero_of_the_shifts": "The blank only adds HfO₂ to HfO₂, which should shift nothing, yet its vacuum step lies 0.26 ± 0.05 V from that of the stack with no layer, for an unknown cause. So the zero of these shifts is unsure by about that much, and those from the blank were mostly more negative than the measured ones.", "threshold_shift_of_all_cells_V": {"mean": -1.198, "standard_error": 0.087, "cells": 123, "mean_from_the_stack_with_no_layer": -0.944}, "r2SCAN": {"vacuum_step_hafnia_less_silica_eV": -0.302, "slab_gap_eV": 3.525, "highest_filled_state_shares": {"O": 0.63, "Si": 0.03, "Hf": 0.01, "Ba": 0.01, "Tl": 0.32}, "lowest_empty_state_shares": {"O": 0.54, "Si": 0.26, "Hf": 0.0, "Ba": 0.02, "Tl": 0.17}, "threshold_shift_V": -1.315, "largest_force_left_eV_per_angstrom": 0.097, "dopants": {"Ba": {"effective_coordination_number": 5.83, "oxygen_bond_angstrom": 2.729, "share_of_its_oxygens_on_Si": 0.52, "share_of_its_oxygens_on_Hf": 0.57}, "Tl": {"effective_coordination_number": 2.9, "oxygen_bond_angstrom": 2.618, "share_of_its_oxygens_on_Si": 0.75, "share_of_its_oxygens_on_Hf": 0.33}}, "Si_O_Si_bridges": 42, "oxygens_on_one_Si": 11, "O_O_bonds": 0}, "structure_from_the_learned_potentials": {"cell_angstrom": [10.5, 10.5, 29.0], "elements": "O O O O Si O Si O O O O O Si O O Si Si Si O Si Si O O O Si O Si O O Si O O O Si O O O O O Si Si O O Si O O O O O Si Si O O O O O O Si Si O Si O O O Si Si O O Si O O Si O O Hf Hf O O O O O O O O O Hf Hf O Hf O Hf Hf Hf Hf O O Hf O Hf O O O O O O O O Hf Hf O Hf Hf Hf O O O Hf O O O O O O Hf O Hf O O O O O O Hf Hf O O O Hf O O O O Hf Hf Ba Tl O O Tl O Tl Ba Ba Ba O Tl O O", "tags": "10110000110111101011100100001110110111110001000101110100000011100101001011211212112221121211122221221211121222221122222121121111121221211112221211111111111111", "positions_angstrom": [[4.288, 6.852, 10.627], [8.443, 6.073, 7.612], [6.453, 4.236, 12.059], [7.939, 3.68, 14.233], [9.724, 2.888, 8.094], [2.887, 0.908, 7.798], [4.263, 3.494, 6.766], [10.034, 6.24, 5.602], [0.703, 8.678, 9.991], [9.191, 0.862, 11.98], [4.219, 4.968, 6.099], [2.476, 9.952, 14.905], [3.62, 1.743, 8.993], [5.854, 5.357, 14.307], [8.197, 6.034, 13.14], [7.697, 0.242, 5.623], [9.676, 2.071, 11.007], [8.454, 5.959, 5.979], [6.809, 2.304, 10.166], [0.596, 7.114, 10.591], [2.256, 2.407, 11.799], [3.634, 6.554, 7.961], [2.22, 6.694, 5.796], [8.816, 3.391, 11.415], [1.938, 1.7, 6.712], [7.77, 4.581, 5.389], [6.352, 8.117, 5.883], [4.83, 7.526, 5.739], [9.647, 6.507, 10.077], [6.136, 0.794, 10.348], [7.561, 4.849, 9.704], [3.028, 2.708, 6.01], [8.914, 8.781, 8.719], [8.905, 5.498, 9.045], [8.655, 2.882, 6.906], [9.498, 1.874, 9.398], [0.814, 6.943, 12.127], [2.736, 3.761, 12.449], [2.818, 1.95, 10.36], [7.313, 3.683, 10.82], [7.491, 9.409, 8.266], [9.236, 10.458, 5.18], [0.541, 7.594, 7.697], [9.707, 0.151, 13.372], [6.641, 9.567, 5.151], [3.904, 3.24, 8.358], [10.012, 4.357, 8.728], [6.951, 10.033, 9.658], [6.643, 8.289, 7.466], [3.293, 6.555, 9.5], [1.61, 0.19, 13.846], [0.557, 9.802, 12.944], [7.672, 0.173, 7.258], [8.7, 2.292, 16.408], [0.144, 10.117, 7.465], [0.609, 8.67, 5.296], [5.844, 3.1, 6.595], [0.024, 8.908, 8.545], [0.727, 7.261, 6.097], [7.322, 1.73, 5.071], [7.45, 3.192, 15.745], [0.642, 2.494, 11.516], [1.765, 6.252, 9.766], [1.306, 0.767, 5.54], [0.179, 10.134, 5.834], [7.124, 4.891, 13.429], [0.671, 2.4, 7.512], [8.581, 9.897, 14.167], [3.73, 6.478, 6.363], [7.495, 7.1, 5.337], [4.901, 0.865, 9.294], [7.357, 3.101, 5.978], [0.964, 3.832, 15.271], [2.375, 1.934, 16.805], [7.332, 7.128, 23.501], [0.887, 3.577, 19.82], [7.987, 3.943, 19.097], [8.48, 1.878, 23.928], [5.42, 6.901, 18.059], [8.806, 3.629, 22.116], [4.965, 3.487, 18.186], [10.078, 8.874, 20.327], [3.229, 5.374, 23.926], [0.832, 3.625, 21.923], [0.793, 8.877, 23.881], [0.594, 0.031, 19.662], [0.49, 2.363, 16.299], [8.481, 8.876, 23.929], [6.162, 3.489, 19.787], [6.08, 3.63, 21.916], [5.741, 0.032, 19.731], [3.485, 2.025, 18.482], [0.782, 7.288, 19.584], [7.332, 3.628, 23.502], [3.235, 8.881, 23.925], [6.039, 8.879, 23.87], [4.671, 8.88, 22.395], [0.237, 1.113, 14.429], [9.923, 8.878, 22.406], [3.234, 1.878, 23.925], [2.597, 3.95, 18.951], [3.551, 3.628, 22.108], [6.983, 9.202, 18.98], [1.65, 9.123, 18.882], [4.804, 8.838, 20.341], [3.556, 7.129, 22.116], [7.98, 6.534, 19.51], [4.671, 1.88, 22.395], [7.335, 0.127, 23.502], [0.79, 1.88, 23.883], [9.923, 1.879, 22.408], [2.085, 3.627, 23.506], [8.839, 2.136, 18.551], [4.09, 5.58, 16.406], [8.804, 7.131, 22.11], [6.035, 5.379, 23.873], [2.085, 7.128, 23.506], [6.082, 7.127, 21.914], [0.834, 7.131, 21.922], [5.164, 5.327, 20.164], [3.555, 0.131, 22.109], [10.394, 6.744, 17.893], [10.405, 3.501, 18.009], [2.09, 0.128, 23.507], [4.56, 0.322, 18.132], [6.291, 7.451, 19.746], [10.144, 0.672, 17.976], [4.786, 1.934, 20.297], [1.959, 1.593, 19.703], [0.787, 5.382, 23.874], [2.587, 6.685, 18.994], [8.477, 5.381, 23.925], [4.668, 5.378, 22.397], [3.935, 5.412, 18.388], [6.039, 1.881, 23.869], [7.917, 7.031, 16.64], [0.017, 5.356, 20.225], [8.703, 5.67, 17.969], [9.963, 1.985, 20.27], [8.808, 0.128, 22.116], [0.833, 0.127, 21.926], [6.082, 0.127, 21.916], [6.008, 6.472, 16.049], [9.919, 5.381, 22.401], [10.497, 4.728, 13.158], [3.356, 6.328, 12.944], [6.171, 2.246, 15.667], [5.82, 0.515, 11.862], [9.982, 7.746, 15.491], [7.349, 4.579, 16.613], [4.504, 9.39, 12.78], [3.899, 3.364, 14.894], [3.271, 8.705, 16.978], [6.974, 10.177, 16.211], [7.088, 1.545, 19.229], [7.77, 8.162, 12.037], [2.504, 1.194, 12.904], [5.504, 8.229, 15.438]]}, "structure_after_r2SCAN": {"cell_angstrom": [10.5, 10.5, 29.0], "elements": "O O O O Si O Si O O O O O Si O O Si Si Si O Si Si O O O Si O Si O O Si O O O Si O O O O O Si Si O O Si O O O O O Si Si O O O O O O Si Si O Si O O O Si Si O O Si O O Si O O Hf Hf O O O O O O O O O Hf Hf O Hf O Hf Hf Hf Hf O O Hf O Hf O O O O O O O O Hf Hf O Hf Hf Hf O O O Hf O O O O O O Hf O Hf O O O O O O Hf Hf O O O Hf O O O O Hf Hf Ba Tl O O Tl O Tl Ba Ba Ba O Tl O O", "tags": "10110000110111101011100100001110110111110001000101110100000011100101001011211212112221121211122221221211121222221122222121121111121221211112221211111111111111", "positions_angstrom": [[4.307, 6.914, 10.616], [8.443, 6.073, 7.612], [6.288, 4.24, 11.925], [7.709, 3.68, 14.116], [9.724, 2.888, 8.094], [2.887, 0.908, 7.798], [4.263, 3.494, 6.766], [10.034, 6.24, 5.602], [0.694, 8.696, 9.99], [9.09, 0.834, 11.914], [4.219, 4.968, 6.099], [2.408, 9.989, 14.795], [3.585, 1.754, 9.007], [5.643, 5.374, 14.174], [8.008, 6.024, 13.019], [7.697, 0.242, 5.623], [9.575, 2.062, 10.979], [8.454, 5.959, 5.979], [6.728, 2.291, 10.082], [0.575, 7.137, 10.591], [2.14, 2.477, 11.754], [3.634, 6.554, 7.961], [2.22, 6.694, 5.796], [8.692, 3.363, 11.389], [1.938, 1.7, 6.712], [7.77, 4.581, 5.389], [6.352, 8.117, 5.883], [4.83, 7.526, 5.739], [9.637, 6.5, 10.07], [6.095, 0.776, 10.35], [7.536, 4.832, 9.647], [3.028, 2.708, 6.01], [8.912, 8.784, 8.716], [8.896, 5.49, 9.04], [8.655, 2.882, 6.906], [9.443, 1.871, 9.367], [0.752, 6.979, 12.13], [2.602, 3.846, 12.378], [2.72, 1.997, 10.327], [7.214, 3.669, 10.75], [7.491, 9.409, 8.266], [9.236, 10.458, 5.18], [0.541, 7.594, 7.697], [9.605, 0.102, 13.294], [6.641, 9.567, 5.151], [3.904, 3.24, 8.358], [10.012, 4.357, 8.728], [6.915, 10.031, 9.636], [6.643, 8.289, 7.466], [3.305, 6.59, 9.507], [1.501, 0.228, 13.77], [0.488, 9.824, 12.841], [7.672, 0.173, 7.258], [8.433, 2.277, 16.272], [0.144, 10.117, 7.465], [0.609, 8.67, 5.296], [5.844, 3.1, 6.595], [0.024, 8.908, 8.545], [0.727, 7.261, 6.097], [7.322, 1.73, 5.071], [7.194, 3.185, 15.612], [0.527, 2.528, 11.477], [1.775, 6.304, 9.785], [1.306, 0.767, 5.54], [0.179, 10.134, 5.834], [6.92, 4.896, 13.312], [0.671, 2.4, 7.512], [8.491, 9.812, 14.073], [3.73, 6.478, 6.363], [7.495, 7.1, 5.337], [4.813, 0.82, 9.354], [7.357, 3.101, 5.978], [0.686, 3.834, 15.159], [2.074, 1.943, 16.701], [7.011, 7.166, 23.365], [0.57, 3.618, 19.693], [7.668, 3.972, 18.996], [8.158, 1.917, 23.793], [5.132, 6.925, 17.912], [8.485, 3.668, 21.98], [4.649, 3.517, 18.044], [9.766, 8.915, 20.187], [2.908, 5.413, 23.791], [0.511, 3.664, 21.788], [0.472, 8.916, 23.746], [0.283, 0.068, 19.539], [0.199, 2.382, 16.205], [8.16, 8.915, 23.794], [5.838, 3.52, 19.654], [5.759, 3.669, 21.781], [5.434, 0.063, 19.601], [3.169, 2.061, 18.385], [0.488, 7.338, 19.468], [7.011, 3.667, 23.367], [2.914, 8.92, 23.79], [5.718, 8.918, 23.735], [4.35, 8.919, 22.26], [0.087, 1.076, 14.366], [9.602, 8.917, 22.271], [2.913, 1.917, 23.789], [2.277, 3.994, 18.818], [3.23, 3.667, 21.972], [6.651, 9.225, 18.819], [1.352, 9.174, 18.76], [4.493, 8.874, 20.198], [3.234, 7.167, 21.98], [7.672, 6.583, 19.37], [4.35, 1.919, 22.26], [7.014, 0.166, 23.367], [0.469, 1.918, 23.748], [9.602, 1.918, 22.272], [1.764, 3.665, 23.37], [8.524, 2.176, 18.43], [3.811, 5.614, 16.261], [8.483, 7.17, 21.975], [5.714, 5.418, 23.737], [1.764, 7.167, 23.371], [5.76, 7.165, 21.779], [0.513, 7.17, 21.786], [4.849, 5.37, 20.014], [3.234, 0.17, 21.973], [10.106, 6.78, 17.782], [10.076, 3.561, 17.881], [1.768, 0.166, 23.372], [4.246, 0.37, 18.015], [5.976, 7.472, 19.62], [9.836, 0.709, 17.844], [4.467, 1.97, 20.163], [1.636, 1.644, 19.593], [0.466, 5.421, 23.739], [2.293, 6.734, 18.856], [8.156, 5.42, 23.79], [4.347, 5.416, 22.262], [3.622, 5.444, 18.246], [5.718, 1.92, 23.734], [7.671, 7.012, 16.501], [-0.311, 5.396, 20.083], [8.437, 5.672, 17.883], [9.636, 2.024, 20.133], [8.486, 0.167, 21.981], [0.512, 0.166, 21.791], [5.761, 0.166, 21.78], [5.759, 6.483, 15.933], [9.598, 5.42, 22.266], [10.321, 4.787, 13.056], [3.217, 6.38, 12.964], [5.924, 2.23, 15.516], [5.831, 0.492, 11.868], [9.757, 7.671, 15.382], [7.082, 4.56, 16.496], [4.424, 9.386, 12.829], [3.648, 3.359, 14.875], [3.06, 8.736, 16.932], [6.811, 10.17, 16.123], [6.778, 1.578, 19.104], [7.59, 8.177, 11.96], [2.374, 1.285, 12.874], [5.301, 8.24, 15.284]]}, "run_times": ["melt and quench of 2 cells with the learned potential PET-MAD, 64 runs (158 atoms): 1,939 to 5,186 s each on 4 vCPUs (AMD EPYC, Intel Xeon).", "r²SCAN relaxation, 123 runs (158 atoms): 122 to 1,612 s each on 16 vCPUs (AMD EPYC, Intel Xeon).", "HSE06 single point, 4 runs (158 atoms): 371 to 1,193 s each on 16 vCPUs (AMD EPYC, Intel Xeon)."]}